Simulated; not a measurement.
{"material": "amorphous SiO₂/largely crystalline HfO₂ with an oxide layer of 75% Ce and 25% V", "family": "dipole layers between amorphous silica and largely crystalline hafnia", "design": {"dopant": "V", "codopant": "Ce", "share": 75}, "added_cations_1e14_per_cm2": {"Ce": 5.44, "V": 1.81}, "method": "Learned potentials made this structure. NEP89 quenched the two films, and PET-MAD relaxed them, and then, with every mass set to 25 u, melted the middle of the stack at 5000 K, held it at 3200 K for 4.5 ps, cooled it to 1400 K in 9 ps and then to 100 K, and relaxed it. r²SCAN at 500 eV (PAW, Γ point, dipole correction) then relaxed it for up to 12 steps, towards 0.12 eV/Å. Atoms tagged 0 stayed where the potentials put them, and those tagged 2 moved as one body. The undoped stacks' and crystalline oxides' values were calculated beforehand in the DFT code, with the same PAW files. A threshold shift is the vacuum step of a blank, which is the same stack with a layer of HfO₂, less this stack's.", "check_against_measurements": "This method missed its check: for six elements, differences between mean shifts were 0.32 V off, where 0.25 was allowed and predicting no change gives 0.44. That supports a large change's direction, and not its size. The other quantities are unchecked. No measured shift was compared for Ce. No measured shift was compared for V.", "limits": "There is no silicon channel, gate metal or fixed charge, and the layer was put at the interface by hand. The potentials have no explicit long-range electrostatics. PET-MAD's energies favour large dipoles more than r²SCAN's do, so it probably exaggerates differences between layers. The slab's free faces can set its gap. The melt's height is fixed by an assumed volume for each oxide, which the added thickness mostly repeats.", "note": "This is one small glass. Its step scatters from glass to glass by 0.6 to 1.2 V, depending on the layer, so only the mean of many is a prediction. A state's shares are as the DFT code divides it among the atoms, and another division would give other shares.", "zero_of_the_shifts": "The blank only adds HfO₂ to HfO₂, which should shift nothing, yet its vacuum step lies 0.26 ± 0.05 V from that of the stack with no layer, for an unknown cause. So the zero of these shifts is unsure by about that much, and those from the blank were mostly more negative than the measured ones.", "threshold_shift_of_all_cells_V": {"mean": -0.461, "standard_error": 0.061, "cells": 122, "mean_from_the_stack_with_no_layer": -0.198}, "r2SCAN": {"vacuum_step_hafnia_less_silica_eV": -1.49, "slab_gap_eV": 1.579, "highest_filled_state_shares": {"Si": 0.0, "O": 0.95, "Hf": 0.04, "Ce": 0.01, "V": 0.0}, "lowest_empty_state_shares": {"Si": 0.0, "O": 0.04, "Hf": 0.0, "Ce": 0.95, "V": 0.0}, "threshold_shift_V": -0.531, "largest_force_left_eV_per_angstrom": 0.098, "dopants": {"Ce": {"effective_coordination_number": 4.99, "oxygen_bond_angstrom": 2.229, "share_of_its_oxygens_on_Si": 0.45, "share_of_its_oxygens_on_Hf": 0.66}, "V": {"effective_coordination_number": 3.48, "oxygen_bond_angstrom": 1.714, "share_of_its_oxygens_on_Si": 0.12, "share_of_its_oxygens_on_Hf": 0.38}}, "Si_O_Si_bridges": 40, "oxygens_on_one_Si": 16, "O_O_bonds": 0}, "structure_from_the_learned_potentials": {"cell_angstrom": [10.5, 10.5, 30.0], "elements": "Si O O Si O O Si O O O O O O O O O O O Si Si O Si O O O O Si Si O O Si O O Si Si O Si O Si Si O O O O Si Si O O O O O O O Si Si O O O Si Si Si O O Si O O O Si O O O Si O Hf Hf O Hf O O O Hf O O Hf O O O O O O Hf Hf Hf O O O O Hf O Hf Hf O O Hf Hf O O Hf O Hf Hf O Hf O Hf O Hf O O O O O Hf O O Hf O O O Hf O O O O O O O O O O O Hf O Hf Ce O O O O V O O Ce O O Ce Ce O O O O O Ce O O O V O Ce", "tags": "1101100101110010011011110110010001000101000001111001001000110110100010101112221221122122211212112222111212211222211211112211221211212112212211121111111111111111111111111", "positions_angstrom": [[5.599, 9.508, 17.197], [3.559, 6.7, 9.957], [6.627, 9.704, 5.62], [9.027, 2.571, 12.08], [7.815, 3.398, 12.776], [6.718, 4.893, 7.814], [4.509, 2.993, 8.527], [5.885, 2.912, 9.37], [7.6, 8.615, 7.911], [10.276, 10.05, 12.275], [1.862, 8.565, 10.867], [10.005, 7.476, 12.307], [5.556, 5.339, 5.476], [1.045, 4.351, 6.137], [4.04, 9.923, 10.173], [8.348, 3.036, 8.477], [1.243, 9.675, 5.75], [7.469, 4.734, 10.377], [2.401, 4.336, 12.049], [0.204, 8.68, 6.527], [0.513, 8.705, 14.434], [9.738, 0.211, 10.907], [6.48, 9.856, 18.519], [1.778, 4.046, 13.546], [4.457, 6.346, 7.596], [8.549, 1.266, 11.271], [3.171, 9.447, 11.478], [7.862, 9.688, 6.696], [9.864, 2.401, 6.44], [1.948, 3.255, 10.946], [4.021, 10.445, 8.636], [7.293, 3.114, 6.028], [2.915, 6.08, 5.503], [0.684, 2.721, 10.062], [3.371, 5.82, 8.659], [4.822, 3.277, 6.947], [7.117, 3.914, 9.057], [8.405, 8.924, 13.833], [1.555, 5.878, 6.393], [2.682, 7.185, 11.202], [3.652, 4.265, 9.076], [3.831, 10.454, 5.516], [1.917, 5.953, 7.974], [3.85, 1.557, 8.726], [6.113, 4.17, 6.475], [9.901, 8.796, 13.225], [4.949, 9.262, 14.461], [9.747, 4.946, 13.581], [5.104, 7.914, 17.162], [1.891, 1.73, 6.369], [5.171, 9.845, 7.654], [9.054, 9.642, 9.942], [8.015, 0.734, 7.185], [0.844, 2.901, 6.873], [0.931, 7.655, 15.63], [9.223, 9.119, 6.018], [2.683, 10.059, 7.801], [0.941, 3.118, 8.487], [0.628, 4.9, 14.379], [9.167, 8.494, 8.817], [2.395, 0.167, 6.314], [3.954, 4.212, 12.474], [10.371, 7.448, 16.802], [8.362, 2.306, 7.006], [0.429, 1.123, 10.218], [4.749, 7.971, 5.597], [0.517, 7.113, 6.135], [4.431, 6.442, 5.982], [9.234, 7.022, 9.435], [0.293, 8.938, 8.134], [9.932, 3.444, 10.935], [5.069, 9.499, 6.055], [2.399, 8.132, 16.179], [8.907, 3.181, 14.854], [6.147, 9.056, 20.381], [3.715, 9.19, 22.704], [4.832, 7.441, 22.993], [6.198, 0.438, 24.466], [7.264, 4.287, 15.323], [3.714, 5.695, 22.705], [4.83, 0.44, 22.99], [5.054, 3.979, 20.881], [2.051, 1.641, 18.611], [7.496, 9.184, 24.094], [3.715, 2.192, 22.703], [5.908, 6.584, 14.676], [8.966, 5.687, 22.705], [6.242, 2.184, 22.507], [8.64, 0.434, 24.516], [2.37, 6.521, 19.159], [6.289, 5.69, 20.314], [2.247, 9.188, 24.098], [8.868, 3.952, 19.255], [3.391, 3.942, 24.517], [10.19, 0.542, 20.786], [10.334, 3.92, 20.842], [8.64, 3.933, 24.515], [4.83, 3.943, 22.991], [8.645, 7.436, 24.522], [7.492, 2.184, 24.092], [8.886, 7.254, 18.178], [7.51, 0.516, 20.389], [7.438, 7.517, 19.812], [2.245, 2.191, 24.093], [1.018, 5.677, 20.33], [0.949, 3.941, 24.467], [8.967, 9.184, 22.704], [6.812, 8.409, 14.828], [2.921, 0.001, 12.633], [10.084, 7.436, 22.996], [10.08, 3.936, 22.992], [0.996, 9.179, 22.514], [7.495, 5.685, 24.094], [5.014, 0.507, 20.831], [3.165, 7.945, 18.084], [3.396, 7.443, 24.524], [6.274, 2.231, 20.395], [5.194, 7.29, 20.962], [9.562, 9.123, 18.895], [2.207, 0.419, 20.775], [6.243, 9.182, 22.51], [6.203, 7.436, 24.467], [0.682, 9.354, 20.312], [10.052, 5.646, 18.914], [6.199, 3.939, 24.465], [2.244, 5.691, 24.097], [7.352, 6.386, 12.485], [0.992, 2.184, 22.509], [4.183, 10.331, 17.179], [3.548, 0.38, 19.287], [6.243, 5.686, 22.509], [0.133, 7.456, 20.861], [0.993, 5.685, 22.511], [7.568, 4.024, 20.725], [4.385, 4.484, 15.284], [3.391, 0.442, 24.516], [8.964, 2.183, 22.701], [5.245, 2.502, 13.897], [0.953, 7.435, 24.472], [0.949, 0.44, 24.466], [4.297, 8.978, 19.455], [1.039, 2.122, 20.343], [4.604, 2.294, 19.036], [10.081, 0.435, 22.992], [6.218, 4.895, 13.177], [7.653, 7.332, 16.543], [7.585, 5.382, 18.417], [1.287, 6.263, 14.857], [10.124, 2.366, 18.8], [3.862, 3.253, 14.28], [4.931, 5.259, 18.726], [2.346, 3.92, 20.192], [9.09, 5.911, 11.304], [1.385, 0.231, 16.035], [7.443, 2.486, 18.678], [1.058, 2.056, 16.69], [8.508, 0.588, 18.485], [2.916, 2.077, 15.14], [1.927, 9.355, 18.756], [3.752, 7.99, 12.155], [2.966, 3.906, 17.64], [9.858, 2.165, 13.4], [3.165, 10.146, 14.826], [1.874, 5.848, 11.672], [0.177, 3.965, 15.65], [6.762, 9.91, 16.142], [3.763, 3.896, 19.041], [9.237, 1.831, 16.287], [6.128, 5.645, 16.605]]}, "structure_after_r2SCAN": {"cell_angstrom": [10.5, 10.5, 30.0], "elements": "Si O O Si O O Si O O O O O O O O O O O Si Si O Si O O O O Si Si O O Si O O Si Si O Si O Si Si O O O O Si Si O O O O O O O Si Si O O O Si Si Si O O Si O O O Si O O O Si O Hf Hf O Hf O O O Hf O O Hf O O O O O O Hf Hf Hf O O O O Hf O Hf Hf O O Hf Hf O O Hf O Hf Hf O Hf O Hf O Hf O O O O O Hf O O Hf O O O Hf O O O O O O O O O O O Hf O Hf Ce O O O O V O O Ce O O Ce Ce O O O O O Ce O O O V O Ce", "tags": "1101100101110010011011110110010001000101000001111001001000110110100010101112221221122122211212112222111212211222211211112211221211212112212211121111111111111111111111111", "positions_angstrom": [[5.602, 9.856, 16.983], [3.566, 6.686, 9.971], [6.627, 9.704, 5.62], [9.011, 2.642, 12.03], [7.808, 3.493, 12.713], [6.718, 4.893, 7.814], [4.509, 2.993, 8.527], [5.883, 2.918, 9.374], [7.6, 8.615, 7.911], [10.324, 10.164, 12.174], [1.848, 8.596, 10.759], [10.039, 7.576, 12.2], [5.556, 5.339, 5.476], [1.045, 4.351, 6.137], [4.072, 9.902, 10.154], [8.348, 3.036, 8.477], [1.243, 9.675, 5.75], [7.465, 4.762, 10.364], [2.358, 4.389, 12.044], [0.204, 8.68, 6.527], [0.6, 8.849, 14.264], [9.713, 0.28, 10.83], [6.479, 10.242, 18.296], [1.725, 4.155, 13.539], [4.457, 6.346, 7.596], [8.531, 1.331, 11.23], [3.129, 9.478, 11.415], [7.862, 9.688, 6.696], [9.864, 2.401, 6.44], [1.928, 3.283, 10.958], [4.021, 10.445, 8.636], [7.293, 3.114, 6.028], [2.915, 6.08, 5.503], [0.681, 2.756, 10.048], [3.371, 5.82, 8.659], [4.822, 3.277, 6.947], [7.117, 3.914, 9.057], [8.456, 9.075, 13.7], [1.555, 5.878, 6.393], [2.637, 7.222, 11.161], [3.652, 4.265, 9.076], [3.831, 10.454, 5.516], [1.917, 5.953, 7.974], [3.85, 1.557, 8.726], [6.113, 4.17, 6.475], [9.946, 8.905, 13.1], [4.948, 9.49, 14.254], [9.73, 5.106, 13.478], [5.114, 8.259, 16.986], [1.891, 1.73, 6.369], [5.171, 9.845, 7.654], [9.023, 9.687, 9.897], [8.015, 0.734, 7.185], [0.844, 2.901, 6.873], [0.967, 7.848, 15.506], [9.223, 9.119, 6.018], [2.683, 10.059, 7.801], [0.941, 3.118, 8.487], [0.59, 5.072, 14.318], [9.168, 8.528, 8.786], [2.395, 0.167, 6.314], [3.924, 4.284, 12.436], [10.359, 7.74, 16.636], [8.362, 2.306, 7.006], [0.403, 1.169, 10.137], [4.749, 7.971, 5.597], [0.517, 7.113, 6.135], [4.431, 6.442, 5.982], [9.266, 7.047, 9.371], [0.293, 8.938, 8.134], [9.926, 3.497, 10.888], [5.069, 9.499, 6.055], [2.424, 8.336, 16.059], [8.831, 3.382, 14.738], [6.14, 9.47, 20.172], [3.66, 9.604, 22.486], [4.777, 7.855, 22.774], [6.142, 0.852, 24.247], [7.239, 4.563, 15.158], [3.658, 6.109, 22.486], [4.775, 0.854, 22.772], [4.989, 4.401, 20.653], [2.007, 2.013, 18.383], [7.44, 9.598, 23.875], [3.66, 2.606, 22.484], [5.887, 6.828, 14.506], [8.91, 6.101, 22.486], [6.186, 2.598, 22.288], [8.584, 0.848, 24.297], [2.374, 6.871, 19.04], [6.246, 6.107, 20.118], [2.192, 9.602, 23.879], [8.825, 4.336, 19.069], [3.336, 4.356, 24.298], [10.142, 0.93, 20.546], [10.28, 4.306, 20.634], [8.584, 4.347, 24.296], [4.774, 4.357, 22.772], [8.589, 7.85, 24.303], [7.437, 2.597, 23.873], [8.865, 7.62, 17.993], [7.452, 0.921, 20.194], [7.412, 7.913, 19.612], [2.189, 2.604, 23.874], [0.964, 6.064, 20.147], [0.893, 4.355, 24.248], [8.911, 9.598, 22.486], [6.809, 8.664, 14.643], [2.85, 0.098, 12.498], [10.028, 7.85, 22.778], [10.024, 4.349, 22.773], [0.94, 9.593, 22.295], [7.44, 6.099, 23.875], [4.962, 0.923, 20.611], [3.191, 8.271, 17.965], [3.341, 7.857, 24.305], [6.218, 2.644, 20.182], [5.156, 7.699, 20.741], [9.542, 9.512, 18.654], [2.166, 0.822, 20.556], [6.188, 9.596, 22.291], [6.148, 7.85, 24.248], [0.643, 9.743, 20.09], [10.013, 6.025, 18.728], [6.143, 4.353, 24.246], [2.189, 6.105, 23.878], [7.375, 6.538, 12.356], [0.936, 2.598, 22.29], [4.184, 10.673, 16.961], [3.512, 0.769, 19.075], [6.187, 6.1, 22.29], [0.078, 7.855, 20.64], [0.937, 6.098, 22.292], [7.521, 4.431, 20.536], [4.442, 4.689, 15.16], [3.335, 0.856, 24.297], [8.909, 2.597, 22.482], [5.354, 2.663, 13.86], [0.898, 7.849, 24.254], [0.894, 0.854, 24.248], [4.304, 9.389, 19.256], [0.991, 2.516, 20.125], [4.546, 2.709, 18.823], [10.025, 0.849, 22.773], [6.232, 5.094, 13.055], [7.631, 7.65, 16.35], [7.55, 5.769, 18.222], [1.284, 6.416, 14.791], [10.084, 2.76, 18.58], [3.952, 3.391, 14.219], [4.892, 5.7, 18.517], [2.278, 4.291, 19.982], [9.149, 5.97, 11.218], [1.318, 0.419, 15.855], [7.387, 2.898, 18.482], [1.02, 2.249, 16.471], [8.476, 0.987, 18.288], [2.983, 2.213, 15.038], [1.934, 9.696, 18.567], [3.665, 8.037, 12.15], [2.945, 4.324, 17.44], [9.856, 2.296, 13.358], [3.134, 10.319, 14.668], [1.818, 5.887, 11.63], [0.069, 4.188, 15.599], [6.752, 10.21, 15.902], [3.711, 4.317, 18.851], [9.145, 2.03, 16.173], [6.102, 5.967, 16.459]]}, "run_times": ["melt and quench of 2 cells with the learned potential PET-MAD, 64 runs (169 atoms): 2,076 to 7,426 s each on 4 vCPUs (AMD EPYC, Intel Xeon).", "r²SCAN relaxation, 126 runs (169 atoms): 527 to 4,284 s each on 16 vCPUs (AMD EPYC, Intel Xeon).", "HSE06 single point, 4 runs (169 atoms): 1,064 to 1,341 s each on 16 vCPUs (AMD EPYC, Intel Xeon).", "r²SCAN relaxation, with no result as it passed its time limit: 21,604 s on 16 vCPUs (Intel Xeon)."]}